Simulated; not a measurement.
{"formula": "NbV2Rh", "space_group": "Ama2", "property": "relaxed structure and formation energy", "method": {"name": "r²SCAN", "program": "dft", "known_error": "On alloys and other crystals with few anions or none in our tests, it missed measured formation enthalpies by 0.05 eV per atom and volumes by 1.5% on average. Its competing phases and elements may have used any of our builds. Put on one zero, their energies agreed within 0.13 meV per atom in nine of ten, but about one magnetic run in fifty ended in another state."}, "notes": ["A learned potential took the relaxation's first steps, and DFT finished it. No distortion of lower symmetry was looked for, except any that an order of spins or orbitals brings, so the crystal may be unstable against one.", "The hull is built from a list of measured and predicted phases of these elements, in the same method. Most of those were relaxed by a learned potential and then loosely by DFT, which in a few left the potential's cell as it was.", "In our tests the cohesive energies of 22 transition metals missed by 0.4 eV per atom on average, and a compound carries its elements' errors in proportion.", "The states at the Fermi level are averaged over about 0.1 eV.", "A label such as V1 counts that element's sites, in the structure's order.", "The formation energy is relative to bcc Nb, bcc V and fcc Rh."], "structure": {"cell": {"a": 4.883, "b": 6.938, "c": 6.922}, "sites": [["Nb", "4b", 0.25, 0.1291, 0], ["V", "4a", 0, 0, 0.378], ["V", "4b", 0.25, 0.3781, 0.2474], ["Rh", "4b", 0.25, 0.2456, 0.6241]], "relaxed_in": "r²SCAN", "before_relaxation": {"source": "a calculated one from the Open Quantum Materials Database", "space_group": "Ama2", "cell": {"a": 4.887, "b": 6.962, "c": 6.949}, "sites": [["Nb", "4b", 0.25, 0.1284, 0], ["V", "4a", 0, 0, 0.3787], ["V", "4b", 0.25, 0.3777, 0.2476], ["Rh", "4b", 0.25, 0.2446, 0.6244]]}}, "values": {"formation_energy_eV_per_atom": -0.3, "energy_above_hull_meV_per_atom": 48, "cohesive_energy_eV_per_atom": 5.6, "band_gap_eV": 0.0, "states_at_fermi_level_per_eV_per_atom": 0.57, "unenhanced_sommerfeld_coefficient_mJ_per_K2_per_mol_of_atoms": 1.34, "density_g_per_cm3": 8.43, "volume_Å3_per_atom": 14.65, "magnetic_order": "none", "dimensions_of_bonding": 3, "is_polar": true, "nearest_neighbours_Å": {"Nb–V": 2.43, "V–V": 2.44, "V–Rh": 2.69}, "neighbours": {"Nb": "8 V (2 at 2.43 to 2.47 and 6 at 2.97 to 3.02 Å), 4 Rh (1 at 2.72, 2 at 2.73 and 1 at 2.80 Å) and 2 Nb at 3.03 Å", "V1": "6 V (2 at 2.44, 2 at 2.96 and 2 at 3.03 Å), 4 Rh (2 at 2.70 and 2 at 2.77 Å) and 4 Nb (2 at 2.97 and 2 at 3.02 Å)", "V2": "4 Nb (1 at 2.43, 1 at 2.47 and 2 at 3.00 Å), 4 Rh (1 at 2.69, 2 at 2.73 and 1 at 2.76 Å) and 6 V (2 at 2.96, 2 at 2.97 and 2 at 3.03 Å)", "Rh": "8 V at 2.69 to 2.77 Å and 4 Nb (1 at 2.72, 2 at 2.73 and 1 at 2.80 Å) [icosahedron]"}, "lowest_mixture_of_other_formulas": [{"formula": "V3Rh", "space_group": "Pm-3n", "share_of_atoms": 0.667, "formation_energy_eV_per_atom": -0.365, "structure_is_from": "the Materials Project"}, {"formula": "Nb3Rh", "space_group": "Pm-3n", "share_of_atoms": 0.333, "formation_energy_eV_per_atom": -0.315, "structure_is_from": "the Materials Project"}], "energy_above_that_mixture_meV_per_atom": 48}, "notes_on_the_results": {"notes": ["Another structure of this formula, one built by analogy with a form of Ta₂NbRh, in space group Fm-3m, lies 61 meV per atom above the crystal.", "No lower state came from starting with parallel or opposed spins."]}, "run_times": {"relaxation_and_ground_state": ["The learned potential PET-OMat, first guess at the structure, which DFT may not use (8 atoms): 9 s on 4 vCPUs (AMD EPYC).", "r²SCAN single point, 8 runs (8 atoms): from 13 s (250 k-points, light settings) to 28 s (250 k-points, spin-polarised, light settings) on 4 vCPUs (AMD EPYC), summing to 2.8 min.", "r²SCAN single point, 4 runs (spin-polarised, light settings): from 18 s to 33 s (both of those: 16 atoms, 144 k-points) on 16 vCPUs (AMD EPYC), summing to 1.7 min.", "r²SCAN relaxation (8 atoms, 320 k-points, 5 steps): 11 s on 16 vCPUs (AMD EPYC).", "r²SCAN single point with band energies (8 atoms, 360 k-points, bands at 301 k-points): 15 s on 16 vCPUs (AMD EPYC).", "Together these used 46 vCPU-minutes."]}}